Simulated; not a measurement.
{"property": "adsorption energy", "adsorbate": "Hf(MeCp)2Me(OMe)", "adsorbate_name": "methoxo(methyl)bis(methylcyclopentadienyl)hafnium", "adsorbate_formula": "C14H20HfO", "surface": "bare Cu(111)", "series": ["Adsorption of compounds of Hf on bare Cu(111), changing the ligands", "Adsorption of Hf(MeCp)2Me(OMe) on the close-packed faces of bare metals, changing the metal", "Adsorption of Hf(MeCp)2Me(OMe) on the metals, nitrides and oxides that meet in selective deposition, changing the surface"], "definition": "The energy of the slab with one adsorbate, less those of the relaxed clean slab and the free adsorbate, so that a negative one means binding. It has no zero-point, thermal or spin–orbit term.", "method": "Plane-wave PAW DFT, with a dipole correction and Gaussian smearing of 0.2 eV, extrapolated to none. r²SCAN+rVV10 relaxed the slabs at a cutoff of 570 eV with a shifted 2×2 mesh, and their energies are single points with a shifted 3×3 mesh. rev-vdW-DF2 and vdW-DF2 each relaxed the lowest structure and its references again, with no search of its own (so a looser form may be lower in it) and with the slab scaled to its own lattice, at 510 eV (570 for vdW-DF2). The free adsorbate is in a box, at Γ with 0.01 eV of smearing, relaxed from a conformer that the learned potential OrbMol chose. The DFT code's cutoffs are the middle of a smooth edge, and its single points have its search for lower electronic states. The slab's runs have no spin.", "slab": "The slab was cut from the bulk crystal, with 4 atomic layers. The lowest 2 are held at the bulk's places. Its pattern was then repeated in a wider cell. Its cell has 108 Cu, and one adsorbate on one side, which is 0.67 per nm².", "search": "The learned potential PET-MAD with D3 and another learned potential proposed poses from 240 starts and 48 further moves. DFT took a few steps in 14 trials, and went on to relax 4. The search was for the whole molecule, and didn't look for its reactions, whose products may lie much lower. A further search with PET-MAD, from 80 more starts, let the molecule's ligands slip on its metal, and DFT's trials include its best whole poses. Starts were put in contact, so a barrier may lie between the gas and a structure here.", "known_errors": "Against 16 measured energies of NH₃ and small organic molecules on Cu, Ag, Au and Pt, r²SCAN+rVV10 failed our check. It missed them by 0.22 eV on average (31% of their mean), always binding too strongly, and changes between like cases by 0.22 eV (42%). The other methods' errors in the energies were 11% in rev-vdW-DF2, 34% in vdW-DF2 and 55% in RPBE (4 cases). None of those adsorbates had Hf. Against the RPA on its own structures, on Cu, Ru, Mo and TiN, r²SCAN+rVV10 bound molecules more strongly by 0.42 eV on average (44%, in 38 cases), and atoms and radicals by 0.45 eV (12%, in 17). rev-vdW-DF2 did so by 21% and 13%. In 70 random cases, two searches that were at least as thorough as this one differed by over 0.05 eV in five (by up to 1.2 eV, or about 50%), and in a sixth only one of them found a minimum with the molecule whole. So a lower structure is missed in a few per cent or more. In 25 cases, 1.3 to 2 times the area moved the energy by 0.02 eV on average (1%), and 0.19 at most. On ten metallic faces two more held layers moved CO's and O's energies by 0.06 eV on average (2%), and by 0.13 at most.", "adsorption_energy_eV": {"r²SCAN+rVV10": -1.19, "rev-vdW-DF2": -0.91, "vdW-DF2": -0.72}, "agreement": "The 3 functionals agree on the sign. They span 0.47 eV, or 39% of r²SCAN+rVV10's value.", "log10_of_the_desorption_rate_per_s": {"about": "Only an estimate, which takes the binding energy for the barrier. Its prefactor of 1e16 per second is assumed, and could be off by two or three powers of ten. Each 0.1 eV of error in the energy is about another, and r²SCAN+rVV10 mostly binds too strongly, so the true rate is probably higher, and may lie outside the range. A reaction may come first.", "150 °C": {"r²SCAN+rVV10": 2, "range_over_the_functionals": [2, 7]}, "300 °C": {"r²SCAN+rVV10": 6, "range_over_the_functionals": [6, 10]}}, "in_r²SCAN+rVV10": {"geometry": {"about": "A bond here is a distance within 0.4 Å of the sum of two covalent radii, or 0.3 Å with H, and a partial one within about 0.7 Å.", "binding": "Its H is near enough to the surface's Cu for a long or partial bond.", "bonds_to_the_surface": {"adsorbate H (which had bonds to 1 C) to surface Cu": {"ang": [1.97], "bond_index_ICOBI": [0.03]}}, "height_of_its_lowest_C_over_the_outermost_Cu_ang": 2.57, "its_most_changed_bonds_free_and_adsorbed_ang": {"Hf–C": [[2.257, 2.281], [2.501, 2.479], [2.521, 2.505], [2.491, 2.475]], "C–H": [[1.094, 1.111], [1.097, 1.103], [1.093, 1.098], [1.09, 1.094]]}, "largest_move_in_the_slab_but_for_H_ang": {"Cu": 0.07}, "shortest_distance_to_its_periodic_images_ang": 6.0}, "parts_of_the_energy_eV": {"straining_the_slab": 0.02, "straining_the_adsorbate": 0.1, "between_its_periodic_images_without_the_slab": -0.01, "joining_the_two_in_those_shapes": -1.3}, "rVV10's_term_within_the_whole_eV": -0.77, "bader_charges_e": {"net_on_the_adsorbate's_atoms": 0.04, "at_its_closest_bonds_before_and_after": {"adsorbate H (which had bonds to 1 C)": [-0.04, -0.04], "surface Cu": [-0.03, 0.09]}}, "dipole_of_the_free_adsorbate_debye": 1.68, "work_function_clean_and_covered_eV": [4.94, 3.92], "d_band_centre_of_the_clean_site_from_the_fermi_level_eV": {"Cu": -2.6}, "structure": {"about": "In Å, from the slab's nearest atom, with z along the outward normal.", "cell_ang": [[13.081, 0.0, 0.0], [-6.541, 11.329, 0.0], [0.0, 0.0, 30.0]], "adsorbate": ["Hf -0.09 1.26 4.34", "C 1.82 2.14 5.65", "C 2.17 2.44 4.31", "C 2.31 3.79 3.70", "C 2.36 1.20 3.65", "C 2.17 0.15 4.59", "C 1.86 0.73 5.83", "H 1.61 2.87 6.42", "H 1.89 3.81 2.69", "H 3.36 4.08 3.63", "H 1.79 4.55 4.29", "H 2.62 1.09 2.61", "H 2.26 -0.91 4.37", "H 1.66 0.20 6.75", "C -2.11 1.82 5.71", "C -2.61 0.99 4.67", "C -3.54 1.40 3.57", "C -2.02 -0.29 4.84", "C -1.19 -0.26 5.98", "C -1.24 1.05 6.52", "H -2.36 2.86 5.85", "H -4.36 0.69 3.47", "H -3.04 1.45 2.60", "H -3.97 2.38 3.76", "H -2.20 -1.14 4.21", "H -0.61 -1.08 6.37", "H -0.72 1.40 7.40", "C -0.22 -0.09 2.50", "H -1.25 -0.06 2.14", "H 0.47 0.49 1.85", "H 0.12 -1.12 2.60", "C -1.29 4.03 3.15", "O -0.56 2.88 3.38", "H -1.82 4.36 4.06", "H -2.05 3.87 2.37", "H -0.64 4.85 2.81"], "nearest_atoms_of_the_slab": ["Cu 0.00 0.00 0.00", "Cu -2.19 3.79 -0.07", "Cu -2.20 -1.26 -0.08", "Cu 2.20 1.28 -0.09", "Cu 2.18 3.79 -0.06", "Cu -2.20 1.28 -0.10", "Cu 0.00 2.55 -0.08", "Cu 0.00 5.06 -0.07", "Cu 0.00 -2.53 -0.08", "Cu 2.20 -1.26 -0.08", "Cu -4.37 2.53 -0.07", "Cu -4.37 0.01 -0.07", "Cu 4.37 0.01 -0.07", "Cu -2.18 6.31 -0.07", "Cu 4.37 2.53 -0.06", "Cu -4.36 5.05 -0.06", "Cu 2.18 6.31 -0.06", "Cu 4.36 5.05 -0.06"]}}, "as_the_other_functionals_relaxed_it": {"rev-vdW-DF2": {"lattice_longer_by_percent": 1.3, "distance_from_its_H_to_Cu_ang": 2.03}, "vdW-DF2": {"lattice_longer_by_percent": 5.4, "distance_from_its_H_to_Cu_ang": 2.31}}, "orbital_levels_from_the_vacuum_eV": {"about": "An empty level within 1.2 eV of the vacuum is left out.", "r²SCAN+rVV10": {"free_adsorbate": {"highest_filled": -5.34}}}, "runs_below": "They are those on the slab with its adsorbate, and any that ran out of memory. The references' had like inputs, and are left out with their warnings. The first steps were stopped after six on purpose, which the DFT code can call a failure.", "run_times": ["relaxations with a learned potential, and not DFT (144 atoms): 48 s on one shared H100.", "search for poses with the learned potential PET-MAD-S 1.6.0 and D3, 2 runs (144 atoms): 1,709 to 2,136 s each on 16 vCPUs (AMD EPYC).", "run in the DFT code that needed more memory, 12 runs: 177 to 301 s each on 8 vCPUs (AMD EPYC, Intel Xeon).", "r²SCAN+rVV10 first steps from several poses in the DFT code, 4 runs (144 atoms): 735 to 2,756 s each on 16 vCPUs (AMD EPYC, Intel Xeon).", "r²SCAN+rVV10 relaxation, 6 runs (144 atoms): 890 to 1,815 s each on 16 vCPUs (AMD EPYC, Intel Xeon).", "run in the DFT code that needed more memory: 1,031 s on 16 vCPUs (AMD EPYC).", "r²SCAN+rVV10 single point (144 atoms): 928 s on 32 vCPUs (AMD EPYC).", "r²SCAN+rVV10 single point, 2 runs (144 atoms): 846 to 1,003 s each on 16 vCPUs (AMD EPYC).", "rev-vdW-DF2 relaxation (144 atoms): 500 s on 16 vCPUs (AMD EPYC).", "rev-vdW-DF2 single point (144 atoms): 178 s on 32 vCPUs (AMD EPYC).", "vdW-DF2 relaxation (144 atoms): 1,029 s on 16 vCPUs (AMD EPYC).", "vdW-DF2 single point (144 atoms): 168 s on 32 vCPUs (AMD EPYC)."]}